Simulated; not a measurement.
{"formula": "Y2RuIrGa4", "space_group": "Amm2", "property": "electric field gradients and quadrupole couplings", "method": {"name": "r²SCAN", "program": "dft", "known_error": "These runs use's own PAW data, which differ from the ground state's."}, "notes": ["The gradients are for atoms at rest. Vzz is the tensor's principal value of largest size. A coupling is the size of eQVzz/h, for the isotope's tabulated quadrupole moment Q (Stone, IAEA, INDC(NDS)-0833, 2021). A site's number counts its element's sites in the structure's order.", "Spin–orbit coupling is left out, which can move the gradients at and beside Ir. In our tests it moved some heavy elements' by next to nothing, and Bi's in Bi₂Se₃ by over half.", "At Y1, Y2, Ru, Ga1 and Ga2, a coarser mesh of k-points may change the gradient by up to a quarter, or by 0.04 × 10²¹ V/m² where it is small."], "caution": "Some of these results are doubtful; see the notes after them.", "structure": {"cell": {"a": 6.721, "b": 4.276, "c": 10.151}, "sites": [["Y", "2a", 0, 0, 0], ["Y", "2b", 0.5, 0, 0.1582], ["Ru", "2a", 0, 0, 0.2822], ["Ir", "2b", 0.5, 0, 0.8735], ["Ga", "4c", 0.1939, 0, 0.7159], ["Ga", "4c", 0.3052, 0, 0.4382]], "relaxed_in": "r²SCAN", "starting_structure": "a calculated one from the Open Quantum Materials Database"}, "values": {"sites": {"Y1": {"Vzz_1e21_V_per_m2": -6.66, "asymmetry": 0.77}, "Y2": {"Vzz_1e21_V_per_m2": -7.18, "asymmetry": 0.61}, "Ru": {"Vzz_1e21_V_per_m2": -2.67, "asymmetry": 0.61, "isotope": "101Ru", "quadrupole_coupling_size_MHz": 29.7, "highest_NQR_line_MHz": 8.38}, "Ir": {"Vzz_1e21_V_per_m2": 14.8, "asymmetry": 0.97, "isotope": "191Ir", "quadrupole_coupling_size_MHz": 291, "highest_NQR_line_MHz": 167}, "Ga1": {"Vzz_1e21_V_per_m2": 6.37, "asymmetry": 0.42, "isotope": "69Ga", "quadrupole_coupling_size_MHz": 26.3, "highest_NQR_line_MHz": 13.6}, "Ga2": {"Vzz_1e21_V_per_m2": 6.48, "asymmetry": 0.03, "isotope": "69Ga", "quadrupole_coupling_size_MHz": 26.8, "highest_NQR_line_MHz": 13.4}}}, "ground_state": {"method": "r²SCAN", "program": "dft", "energy_above_hull_meV_per_atom": 54, "magnetic_order": "none"}, "notes_on_the_results": {"notes": ["By Löwdin's projections in the DFT code, Ir's d orbitals hold 8.11 electrons, and dxy + dx²−y² − (dxz + dyz)/2 − dz² is +0.03, with z along the axis of Vzz. These counts move charge from anions to cations, so they compare only between sites with like neighbours, and to about 0.03 electron. A positive imbalance makes Vzz more positive, but uneven p orbitals, which aren't counted, often outweigh it.", "The gradient at Ir is less sure than the known error says.", "Where the asymmetry is near 1, Vzz's sign and axis say little."]}, "run_times": {"this_property": ["r²SCAN single point with electric field gradients (8 atoms, 2,688 k-points): 3.3 min on 4 vCPUs (Intel Xeon).", "r²SCAN single point with electric field gradients on a coarser k-mesh as a check (8 atoms, 1,344 k-points): 1.8 min on 4 vCPUs (Intel Xeon).", "r²SCAN single point (8 atoms, 600 k-points): 49 s on 4 vCPUs (AMD EPYC).", "Together these used 24 vCPU-minutes."]}}